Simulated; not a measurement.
{"formula": "LuRu2", "space_group": "P6_3/mmc", "property": "magnetocrystalline anisotropy and orbital moments", "method": {"name": "r²SCAN with spin–orbit coupling, in the projected form, by second variation, summed by tetrahedra, without the spins' canting", "program": "dft", "known_error": "On 20 ferromagnetic metals in our tests, given their measured structures and orders, it had the measured easy direction for 16 and the anisotropy constant within a factor of two for 10, but another order can reverse its sign. r²SCAN has no unique form for spins that can tilt. On 60 random magnets with small cells, in the DFT code but with smearing, older PAW data and coarser k-meshes, the spin–orbit part in its multicollinear form, which we trust less, differed from the projected form's by a median of 21%, and had the other sign for 6."}, "notes": ["The anisotropy is for 0 K, and includes the dipolar energy. We haven't tested the orbital moments against measurements.", "An element's sites are numbered as they come in the structure."], "caution": "The crystal's structure or ground state is in some doubt; see the notes after the results.", "structure": {"cell": {"a": 5.177, "c": 8.783}, "sites": [["Lu", "4f", "1/3", "2/3", 0.067], ["Ru", "2a", 0, 0, 0], ["Ru", "6h", 0.8284, 0.6568, 0.25]], "relaxed_in": "r²SCAN", "starting_structure": "a calculated one from the Materials Project"}, "values": {"anisotropy_constant_MJ_per_m3": 0.49, "anisotropy_energy_meV_per_magnetic_atom": 0.079, "easy_axis": "c", "direction_is_clear_of_the_k_point_error": true, "spin_magnetisation_T": 0.06, "orbital_moments_μB": {"spins along c": {"Lu": -0.003, "Ru1": 0.01, "Ru2": 0.012}, "spins along a": {"Lu": -0.001, "Ru1": 0.01, "Ru2": 0.011}}}, "ground_state": {"method": "r²SCAN", "program": "dft", "energy_above_hull_meV_per_atom": 0, "magnetic_order": "ferromagnetic", "kind_of_order_is_decided_in_this_method": false}, "notes_on_the_results": {"notes": ["Spin–orbit coupling is added to the collinear state by second variation. In r²SCAN the spin moments within atomic spheres are Ru1 0.11, Ru2 0.15 μB.", "The easy axis is c. Spins at right angles to it, along a, cost 0.079 meV per magnetic atom more, so K = 0.49 MJ/m³, to within about 0.16 from the k-points and how they are summed.", "In meV per magnetic atom, the energy along a less that along c is made of +0.0286 from spin–orbit coupling in second variation with smearing, +0.0501 from removing the smearing and −0.0001 from the dipolar fields between the atoms (without a sample's shape). Half the change in each element's spin–orbit energy is Lu +0.0065, Ru +0.0243. That splits what two elements cause together equally between them, and would add up to the first part if second order were exact. The shares leave out what removing the smearing adds, so they are at best a rough guide to which element causes the anisotropy.", "Orbital moments are means over a site's atoms, projected on orthogonalised (Löwdin) atomic orbitals, in second variation, and positive where parallel to the atom's spin.", "The anisotropy field 2|K|/M would be 21.3 T and the hardness 13.51, but no field, magnetic hardness or energy product is given as a value where μ₀M is under 0.2 T.", "The dipolar part is summed over the spin density of the run without spin–orbit coupling. It leaves out each atom's field on itself, taking an atom to be all the points that lie nearest to it.", "In its projected form, r²SCAN sees the spin density only along the direction that is being tested, so a tilt of the spins away from that direction has no exchange field. Symmetry lets the spins cant when they lie along some of these directions. The projected form leaves out the energy of that canting, which can exceed the whole anisotropy, and reverse its sign.", "The finest k-mesh has 6,615 points. The directions' energies are summed on it by tetrahedra, which have no smearing but converge more slowly with the k-mesh. The density, the spin and orbital moments and the elements' shares have a Gaussian smearing of 0.1 eV. The PAW data and the cutoff, of 495 eV, are the defaults of the DFT code.", "The remaining notes are on the crystal's structure and ground state.", "Learned potentials relaxed some other structures of this formula and put them higher, and DFT didn't calculate them, so one may still be lower.", "The magnetic order is undecided, since the lowest states are too close to rank with confidence. DFT often gives a metal weak moments that the real one lacks, so this one's may not be real."]}, "run_times": {"this_property": ["r²SCAN single point (12 atoms, 245 k-points, spin-polarised): 46 s on 4 vCPUs (Intel Xeon).", "NumPy and SciPy, dipolar sum over the spin density: 10 s on 4 vCPUs (Intel Xeon).", "r²SCAN single point with force-theorem magnetic anisotropy, continued from the converged state, 2 runs (12 atoms, 245 k-points, spin-polarised): 5.2 min (1,960-point k-mesh for the non-self-consistent bands) and 13 min (6,615-point k-mesh for the non-self-consistent bands) on 4 vCPUs (Intel Xeon).", "Together these used 75 vCPU-minutes."]}}